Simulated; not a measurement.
{"material": "Hf on F-terminated diamond(001)", "family": "contacts to diamond", "design": {"semiconductor": "diamond", "face": "(001)", "contact": "Hf", "termination": "F"}, "name": "Hf on F-terminated diamond(001)", "semiconductor": "diamond", "semiconductor_face": "(001)", "contact": "Hf", "contact_structure": "hcp", "contact_space_group": "P6_3/mmc", "spin": "none, so any magnetic order is left out", "terminating_element": "F", "segregated_element": null, "method": "Periodic cells of alternating semiconductor and contact, each with two interfaces and its own orientation of the contact, which takes the strain. The learned potential PET-MAD chose each cell's endings and arrangement. Our DFT code then relaxed all but the semiconductor's middle in r²SCAN (PAW, 480 eV). A barrier joins r²SCAN's Fermi level to the bulk's HSE06 band edges through the electrostatic potential in that middle, with spin–orbit coupling in the valence edge. It and the interface energy are means of the cell's two interfaces. The interface energy is against the bulk semiconductor and the strained contact, whose strain energy is the learned potential's, at the chemical potentials given, which are in the middle of any range that is left free, and against the pure element for any added atoms. That with no reservoir has each cell at the potentials that favour it least, of those that the two crystals allow. A relaxation has settled once its forces are under 0.12 eV/Å and the next step promises under 0.03 eV, or once they are under 0.35 eV/Å and two steps have gained under 0.03 eV.", "check_against_measurements": {"summary": "This method failed its comparison with measurements on such contacts. Against published hole barriers of 38 contacts on bare or terminated diamond, it was 0.62 eV off (root mean square), and 0.31 eV too high on average. The difference between two contacts or terminations was 0.66 eV off, which ties with the 0.67 eV of predicting none. Compounds and interface energies are unchecked. That comparison came before terminated faces were made to keep their order, and a rerun of most of those cases was no better. The calculated gap is 5.30 eV, against a measured 5.47 (as quoted by Baumann and Nemanich, Journal of Applied Physics 83, 2072, 1998). So these values are this method's, and aren't known to be a real contact's.", "properties": {}}, "notes": ["with one cell, the barrier is that of the arrangement found, and another search could give a different one", "the interface energy includes the added atoms' binding, against their own gas or crystal, so it can be negative", "every interface is clean and at 0 K; the search lets the outer 3 to 4 Å of each crystal mix, which for a reactive metal can take up most or all of the contact, as that may be only 11 Å thick", "the search is short and can miss the lowest arrangement, and the barriers have no image lowering or band bending", "the k-mesh is shifted to leave out the zone's centre, so states at a band's very edge aren't sampled; a negative barrier means that the Fermi level lies in the band, and its size is rough", "VASP supplied the band edges' small steps from the k-mesh to the true extrema, and the spin–orbit shift", "each face has one terminating atom for each of its outer atoms, and the search favoured arrangements that keep that layer on it under the contact"], "electron_barrier_eV": 0.9, "hole_barrier_eV": 4.4, "hse06_band_gap_eV": 5.3, "interface_energy_J_per_m2": -2.17, "interface_energy_with_no_reservoir_J_per_m2": -2.17, "values_are": "means over the cells", "cells_without_a_result": 0, "barrier_standard_error_eV": 0.23, "barrier_standard_error_is": "from the 0.23 eV by which such a contact's cells usually scatter", "chemical_potentials_against_the_elements_eV": {"C": 0.0, "Hf": 0.0}, "cells": [{"contact_face": "(10-10)", "contact_strains_percent": [5.0, -0.2], "area_angstrom2": 50.7, "formula": "C144F16Hf30", "electron_barrier_eV": 0.9, "hole_barrier_eV": 4.4, "interface_energy_J_per_m2": -2.17, "k_mesh": [6, 4, 1], "largest_force_eV_per_angstrom": 0.161, "relaxation_settled": true, "thickest_mixed_layer_angstrom": 0.0, "contact_atoms": 30, "contact_atoms_over_3.6_angstrom_from_the_semiconductors": 30, "structure_from_the_learned_potential": {"lattice_angstrom": [[5.035, 0.0, 0.0], [0.0, 10.071, 0.0], [0.024, -4.033, 33.811]], "species": ["Hf", "Hf", "Hf", "Hf", "Hf", "Hf", "Hf", "Hf", "Hf", "F", "F", "F", "F", "F", "F", "F", "F", "C", "C", "C", "C", "C", "C", "C", "C", "C", "C", "C", "C", "C", "C", "C", "C", "C", "C", "C", "C", "C", "C", "C", "C", "C", "C", "C", "C", "C", "C", "C", "C", "C", "C", "C", "C", "C", "C", "C", "C", "C", "C", "C", "C", "C", "C", "C", "C", "C", "C", "C", "C", "C", "C", "C", "C", "C", "C", "C", "C", "C", "C", "C", "C", "C", "C", "C", "C", "C", "C", "C", "C", "C", "C", "C", "C", "C", "C", "C", "C", "C", "C", "C", "C", "C", "C", "C", "C", "C", "C", "C", "C", "C", "C", "C", "C", "C", "C", "C", "C", "C", "C", "C", "C", "C", "C", "C", "C", "C", "C", "C", "C", "C", "C", "C", "C", "C", "C", "C", "C", "C", "C", "C", "C", "C", "C", "C", "C", "C", "C", "C", "C", "C", "C", "C", "C", "C", "C", "C", "C", "C", "C", "C", "C", "F", "F", "F", "F", "F", "F", "F", "F", "Hf", "Hf", "Hf", "Hf", "Hf", "Hf", "Hf", "Hf", "Hf", "Hf", "Hf", "Hf", "Hf", "Hf", "Hf", "Hf", "Hf", "Hf", "Hf", "Hf", "Hf"], "cartesian_positions_angstrom": [[4.797, 5.987, -13.314], [4.797, 9.389, -13.294], [4.8, 2.642, -13.282], [2.286, 5.987, -11.541], [2.286, 9.399, -11.531], [2.294, 2.647, -11.53], [4.82, 7.676, -10.734], [4.825, 4.339, -10.683], [4.828, 0.973, -10.65], [5.043, 7.568, -8.357], [0.008, 5.035, -8.351], [5.041, 0.01, -8.347], [-0.014, 2.527, -8.355], [2.477, 2.523, -8.316], [2.488, -0.006, -8.314], [2.503, 7.552, -8.305], [2.503, 5.039, -8.316], [2.953, 2.519, -7.027], [2.958, 10.072, -7.023], [4.566, 2.517, -7.023], [2.966, 7.552, -7.018], [4.569, 0.006, -7.018], [4.576, 7.552, -7.017], [2.959, 5.034, -7.023], [4.569, 5.031, -7.02], [4.965, 6.29, -6.256], [4.964, 8.816, -6.256], [4.958, 1.262, -6.25], [2.588, 1.262, -6.24], [4.96, 3.775, -6.256], [2.595, 8.814, -6.239], [2.589, 3.774, -6.238], [2.595, 6.293, -6.24], [1.256, 1.257, -5.426], [1.261, 8.811, -5.426], [1.262, 6.294, -5.425], [1.255, 3.776, -5.425], [3.773, 1.26, -5.257], [3.777, 8.812, -5.258], [3.778, 6.294, -5.259], [3.777, 3.774, -5.259], [1.258, 2.517, -4.499], [1.256, 10.07, -4.499], [1.256, 5.036, -4.497], [1.258, 7.553, -4.496], [3.778, 2.518, -4.405], [3.779, 5.034, -4.406], [3.779, 0.001, -4.406], [3.778, 7.552, -4.407], [2.518, 7.553, -3.561], [2.518, 0.0, -3.561], [2.518, 2.518, -3.561], [2.518, 5.036, -3.561], [0.0, 7.553, -3.561], [0.0, 0.0, -3.561], [0.0, 2.518, -3.561], [5.036, 5.036, -3.561], [2.518, 8.812, -2.67], [2.518, 1.259, -2.67], [2.518, 3.777, -2.67], [2.518, 6.294, -2.67], [0.0, 8.812, -2.67], [0.0, 1.259, -2.67], [5.036, 3.777, -2.67], [5.036, 6.294, -2.67], [3.777, 6.294, -1.78], [3.777, 8.812, -1.78], [3.777, 1.259, -1.78], [3.777, 3.777, -1.78], [1.259, 6.294, -1.78], [1.259, 8.812, -1.78], [1.259, 1.259, -1.78], [1.259, 3.777, -1.78], [3.777, 7.553, -0.89], [3.777, 10.071, -0.89], [3.777, 2.518, -0.89], [3.777, 5.036, -0.89], [1.259, 7.553, -0.89], [1.259, 10.071, -0.89], [1.259, 2.518, -0.89], [1.259, 5.036, -0.89], [0.0, 5.036, 0.0], [0.0, 7.553, 0.0], [0.0, 0.0, 0.0], [0.0, 2.518, 0.0], [2.518, 5.036, 0.0], [2.518, 7.553, 0.0], [2.518, 0.0, 0.0], [2.518, 2.518, 0.0], [0.0, 6.294, 0.89], [0.0, 8.812, 0.89], [0.0, 1.259, 0.89], [5.036, 3.777, 0.89], [2.518, 6.294, 0.89], [2.518, 8.812, 0.89], [2.518, 1.259, 0.89], [2.518, 3.777, 0.89], [1.259, 3.777, 1.78], [1.259, 6.294, 1.78], [1.259, 8.812, 1.78], [1.259, 1.259, 1.78], [3.777, 3.777, 1.78], [3.777, 6.294, 1.78], [3.777, 8.812, 1.78], [3.777, 1.259, 1.78], [1.259, 5.036, 2.67], [1.259, 7.553, 2.67], [1.259, 0.0, 2.67], [1.259, 2.518, 2.67], [3.777, 5.036, 2.67], [3.777, 7.553, 2.67], [3.777, 0.0, 2.67], [3.777, 2.518, 2.67], [2.518, 2.518, 3.561], [2.518, 5.036, 3.561], [2.518, 7.553, 3.561], [2.518, 0.0, 3.561], [5.036, 2.518, 3.561], [5.036, 5.036, 3.561], [5.036, 7.553, 3.561], [0.0, 0.0, 3.561], [2.527, 6.294, 4.448], [2.525, 1.26, 4.446], [5.028, 6.297, 4.449], [2.529, 8.813, 4.448], [5.027, 1.257, 4.448], [2.526, 3.776, 4.448], [5.024, 3.776, 4.449], [5.028, 8.812, 4.449], [1.261, 1.26, 5.291], [1.26, 3.776, 5.291], [1.261, 8.811, 5.289], [1.261, 6.296, 5.291], [3.775, 6.296, 5.388], [3.776, 1.256, 5.381], [3.775, 8.813, 5.388], [3.773, 3.78, 5.385], [1.257, 5.04, 6.143], [1.261, 0.0, 6.143], [1.26, 7.556, 6.146], [1.258, 2.52, 6.148], [3.775, 5.036, 6.316], [3.776, 7.551, 6.315], [3.778, -0.0, 6.316], [3.777, 2.513, 6.311], [0.078, 10.071, 7.126], [0.075, 5.034, 7.13], [0.075, 7.554, 7.13], [2.44, 5.034, 7.136], [0.074, 2.517, 7.129], [2.446, 2.52, 7.141], [2.446, 0.003, 7.144], [2.444, 7.552, 7.144], [0.444, 1.257, 7.911], [2.05, 6.289, 7.907], [2.049, 8.812, 7.908], [2.052, 1.263, 7.907], [2.05, 3.779, 7.911], [0.442, 8.812, 7.912], [0.441, 3.775, 7.911], [0.442, 6.296, 7.913], [5.02, 1.259, 9.203], [5.005, 8.819, 9.198], [5.004, 3.764, 9.199], [5.01, 6.307, 9.202], [2.52, 6.29, 9.24], [2.513, 3.777, 9.238], [2.518, 1.264, 9.24], [2.513, 8.814, 9.249], [2.319, 5.33, 11.548], [2.318, 1.966, 11.576], [2.312, 8.693, 11.629], [4.828, 3.661, 12.427], [4.819, 6.979, 12.43], [4.82, 0.319, 12.437], [2.302, 3.661, 14.176], [2.298, 6.983, 14.189], [2.299, 0.315, 14.205], [4.815, 5.328, 15.056], [4.815, 8.685, 15.015], [4.816, 1.988, 15.046], [2.302, 5.32, 16.946], [2.302, 8.682, 16.923], [2.302, 1.984, 16.948], [4.821, 7.017, 17.759], [4.821, 0.282, 17.755], [4.821, 3.656, 17.781], [2.3, 7.014, 19.647], [2.299, 0.284, 19.653], [2.3, 3.657, 19.686]]}, "structure_relaxed_in_r2scan": {"lattice_angstrom": [[5.035, 0.0, 0.0], [0.0, 10.071, 0.0], [0.062, -3.997, 36.164]], "species": ["Hf", "Hf", "Hf", "Hf", "Hf", "Hf", "Hf", "Hf", "Hf", "F", "F", "F", "F", "F", "F", "F", "F", "C", "C", "C", "C", "C", "C", "C", "C", "C", "C", "C", "C", "C", "C", "C", "C", "C", "C", "C", "C", "C", "C", "C", "C", "C", "C", "C", "C", "C", "C", "C", "C", "C", "C", "C", "C", "C", "C", "C", "C", "C", "C", "C", "C", "C", "C", "C", "C", "C", "C", "C", "C", "C", "C", "C", "C", "C", "C", "C", "C", "C", "C", "C", "C", "C", "C", "C", "C", "C", "C", "C", "C", "C", "C", "C", "C", "C", "C", "C", "C", "C", "C", "C", "C", "C", "C", "C", "C", "C", "C", "C", "C", "C", "C", "C", "C", "C", "C", "C", "C", "C", "C", "C", "C", "C", "C", "C", "C", "C", "C", "C", "C", "C", "C", "C", "C", "C", "C", "C", "C", "C", "C", "C", "C", "C", "C", "C", "C", "C", "C", "C", "C", "C", "C", "C", "C", "C", "C", "C", "C", "C", "C", "C", "C", "F", "F", "F", "F", "F", "F", "F", "F", "Hf", "Hf", "Hf", "Hf", "Hf", "Hf", "Hf", "Hf", "Hf", "Hf", "Hf", "Hf", "Hf", "Hf", "Hf", "Hf", "Hf", "Hf", "Hf", "Hf", "Hf"], "cartesian_positions_angstrom": [[4.745, 6.002, -14.688], [4.745, 9.317, -14.698], [4.748, 2.626, -14.685], [2.224, 6.001, -12.821], [2.225, 9.32, -12.822], [2.231, 2.627, -12.837], [4.739, 7.67, -12.042], [4.741, 4.365, -12.061], [4.742, 0.875, -12.068], [5.048, 7.553, -8.32], [0.011, 5.037, -8.318], [5.042, -0.005, -8.32], [0.008, 2.521, -8.322], [2.51, 2.521, -8.32], [2.51, -0.004, -8.32], [2.51, 7.554, -8.315], [2.512, 5.038, -8.314], [2.962, 2.517, -7.052], [2.961, 10.07, -7.053], [4.588, 2.519, -7.054], [2.962, 7.553, -7.05], [4.586, -0.001, -7.051], [4.586, 7.553, -7.053], [2.966, 5.034, -7.05], [4.59, 5.035, -7.05], [4.959, 6.295, -6.243], [4.959, 8.812, -6.244], [4.957, 1.259, -6.245], [2.594, 1.258, -6.244], [4.96, 3.776, -6.243], [2.594, 8.811, -6.242], [2.595, 3.776, -6.243], [2.596, 6.293, -6.242], [1.256, 1.258, -5.43], [1.257, 8.813, -5.427], [1.26, 6.294, -5.429], [1.26, 3.776, -5.426], [3.776, 1.257, -5.263], [3.778, 8.811, -5.262], [3.778, 6.292, -5.26], [3.778, 3.774, -5.262], [1.26, 2.516, -4.5], [1.26, 10.071, -4.5], [1.259, 5.037, -4.5], [1.259, 7.552, -4.502], [3.776, 2.515, -4.408], [3.776, 5.032, -4.408], [3.776, -0.001, -4.408], [3.776, 7.552, -4.408], [2.518, 7.553, -3.561], [2.518, 0.0, -3.561], [2.518, 2.518, -3.561], [2.518, 5.036, -3.561], [0.0, 7.553, -3.561], [0.0, 0.0, -3.561], [0.0, 2.518, -3.561], [5.036, 5.036, -3.561], [2.518, 8.812, -2.67], [2.518, 1.259, -2.67], [2.518, 3.777, -2.67], [2.518, 6.294, -2.67], [0.0, 8.812, -2.67], [0.0, 1.259, -2.67], [5.036, 3.777, -2.67], [5.036, 6.294, -2.67], [3.777, 6.294, -1.78], [3.777, 8.812, -1.78], [3.777, 1.259, -1.78], [3.777, 3.777, -1.78], [1.259, 6.294, -1.78], [1.259, 8.812, -1.78], [1.259, 1.259, -1.78], [1.259, 3.777, -1.78], [3.777, 7.553, -0.89], [3.777, 10.071, -0.89], [3.777, 2.518, -0.89], [3.777, 5.036, -0.89], [1.259, 7.553, -0.89], [1.259, 10.071, -0.89], [1.259, 2.518, -0.89], [1.259, 5.036, -0.89], [0.0, 5.036, 0.0], [0.0, 7.553, 0.0], [0.0, 0.0, 0.0], [0.0, 2.518, 0.0], [2.518, 5.036, 0.0], [2.518, 7.553, 0.0], [2.518, 0.0, 0.0], [2.518, 2.518, 0.0], [0.0, 6.294, 0.89], [0.0, 8.812, 0.89], [0.0, 1.259, 0.89], [5.036, 3.777, 0.89], [2.518, 6.294, 0.89], [2.518, 8.812, 0.89], [2.518, 1.259, 0.89], [2.518, 3.777, 0.89], [1.259, 3.777, 1.78], [1.259, 6.294, 1.78], [1.259, 8.812, 1.78], [1.259, 1.259, 1.78], [3.777, 3.777, 1.78], [3.777, 6.294, 1.78], [3.777, 8.812, 1.78], [3.777, 1.259, 1.78], [1.259, 5.036, 2.67], [1.259, 7.553, 2.67], [1.259, 0.0, 2.67], [1.259, 2.518, 2.67], [3.777, 5.036, 2.67], [3.777, 7.553, 2.67], [3.777, 0.0, 2.67], [3.777, 2.518, 2.67], [2.518, 2.518, 3.561], [2.518, 5.036, 3.561], [2.518, 7.553, 3.561], [2.518, 0.0, 3.561], [5.036, 2.518, 3.561], [5.036, 5.036, 3.561], [5.036, 7.553, 3.561], [0.0, 0.0, 3.561], [2.526, 6.295, 4.45], [2.525, 1.258, 4.45], [5.028, 6.294, 4.45], [2.525, 8.812, 4.45], [5.027, 1.26, 4.45], [2.526, 3.776, 4.45], [5.027, 3.777, 4.449], [5.028, 8.812, 4.451], [1.259, 1.259, 5.296], [1.258, 3.777, 5.295], [1.26, 8.812, 5.298], [1.26, 6.296, 5.294], [3.777, 6.295, 5.39], [3.776, 1.258, 5.39], [3.776, 8.813, 5.391], [3.777, 3.777, 5.39], [1.26, 5.037, 6.147], [1.259, 0.001, 6.149], [1.259, 7.553, 6.15], [1.258, 2.518, 6.149], [3.775, 5.036, 6.318], [3.776, 7.554, 6.32], [3.776, 0.0, 6.32], [3.774, 2.517, 6.318], [0.078, 10.07, 7.132], [0.078, 5.034, 7.129], [0.078, 7.553, 7.132], [2.439, 5.036, 7.133], [0.076, 2.519, 7.13], [2.438, 2.52, 7.133], [2.438, 0.001, 7.135], [2.439, 7.552, 7.134], [0.445, 1.26, 7.937], [2.068, 6.294, 7.94], [2.067, 8.812, 7.941], [2.068, 1.261, 7.94], [2.067, 3.778, 7.939], [0.444, 8.811, 7.94], [0.443, 3.777, 7.941], [0.446, 6.293, 7.938], [5.025, 1.26, 9.202], [5.026, 8.81, 9.205], [5.022, 3.78, 9.208], [5.032, 6.292, 9.206], [2.519, 6.298, 9.215], [2.525, 3.78, 9.213], [2.525, 1.256, 9.214], [2.519, 8.811, 9.215], [2.281, 5.493, 12.627], [2.281, 1.841, 12.63], [2.276, 8.695, 12.635], [4.804, 3.667, 13.404], [4.803, 7.038, 13.398], [4.802, 0.288, 13.393], [2.288, 3.667, 15.22], [2.288, 7.047, 15.29], [2.289, 0.274, 15.284], [4.806, 5.325, 16.02], [4.808, 8.703, 16.053], [4.807, 1.997, 16.011], [2.29, 5.332, 17.958], [2.29, 8.7, 17.984], [2.289, 1.992, 17.951], [4.808, 7.008, 18.781], [4.807, 0.322, 18.782], [4.807, 3.659, 18.768], [2.291, 7.017, 20.721], [2.29, 0.314, 20.72], [2.29, 3.658, 20.693]]}}], "run_times": ["structure search with the learned potential PET-MAD (190 atoms): 1,014 s on 16 vCPUs (AMD EPYC).", "r²SCAN relaxation in our DFT code (190 atoms): 1,190 s on 16 vCPUs (Intel Xeon).", "r²SCAN single point in our DFT code (190 atoms): 1,968 s on 16 vCPUs (Intel Xeon)."]}